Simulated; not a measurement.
{"formula": "MnFe3Nb8O24", "space_group": "P1", "property": "Bader charges", "method": {"name": "r²SCAN+U (U = 1.7 eV on Mn and 2.5 eV on Fe), with Bader's analysis of the density", "program": "our DFT code", "known_error": "In our tests on over 100 crystals, our DFT code's and VASP's mean charges of an element differed by 0.01 e in the median, and by about 0.3 e at most, in perchlorates, where our DFT code's match a calculation with all the electrons."}, "notes": ["Sites are numbered by element in the order of the structure's list, and are given only where an element's atoms differ by 0.05 e or more.", "A Bader charge is not an oxidation state: in a salt it's usually smaller, and in an alloy it also counts how the atoms share the space.", "Our own script averages the atoms' charges, and gives any maximum of the density on a bond between two like atoms of a non-metal or metalloid to those atoms.", "The remaining notes are on the crystal's structure and ground state.", "The crystal's structure is within 0.1 Å of space group P2.", "In our tests on oxides, the gap in r²SCAN with a U missed measured ones by 0.5 eV on average, and was about as often too wide as too narrow.", "r²SCAN+U can choose the wrong magnetic order, or give one to a crystal that really has none.", "With a U, an order of the d orbitals can distort a crystal far more than it really does."], "caution": "The crystal's structure or ground state is in some doubt; see the notes after the results.", "structure": {"cell": {"a": 5.055, "b": 5.764, "c": 14.359, "alpha": 89.84, "beta": 89.79, "gamma": 89.89}, "sites": [["Mn", "1a", 0, 0, 0], ["Fe", "1a", 0.495, 0.1617, 0.5007], ["Fe", "1a", 0.5007, 0.6569, 0.0009], ["Fe", "1a", 0.9952, 0.4944, 0.5006], ["Nb", "1a", 0.0001, 0.0082, 0.6602], ["Nb", "1a", 0.4968, 0.6458, 0.3396], ["Nb", "1a", 0.4978, 0.1427, 0.8377], ["Nb", "1a", 0.499, 0.1465, 0.1622], ["Nb", "1a", 0.5008, 0.645, 0.6604], ["Nb", "1a", 0.9968, 0.0116, 0.3401], ["Nb", "1a", 0.9977, 0.5111, 0.162], ["Nb", "1a", 0.9988, 0.5084, 0.8378], ["O", "1a", 0.146, 0.2167, 0.4193], ["O", "1a", 0.1525, 0.7084, 0.0811], ["O", "1a", 0.1715, 0.1991, 0.7544], ["O", "1a", 0.1725, 0.7013, 0.7434], ["O", "1a", 0.1745, 0.7282, 0.4025], ["O", "1a", 0.1787, 0.2278, 0.0987], ["O", "1a", 0.3186, 0.4244, 0.9013], ["O", "1a", 0.3245, 0.9559, 0.2562], ["O", "1a", 0.325, 0.4565, 0.2452], ["O", "1a", 0.3251, 0.9329, 0.596], ["O", "1a", 0.3441, 0.449, 0.5806], ["O", "1a", 0.3521, 0.9367, 0.9185], ["O", "1a", 0.6463, 0.4402, 0.4193], ["O", "1a", 0.6498, 0.9455, 0.0818], ["O", "1a", 0.6716, 0.452, 0.7539], ["O", "1a", 0.6721, 0.9516, 0.7431], ["O", "1a", 0.6744, 0.9295, 0.4023], ["O", "1a", 0.6757, 0.4325, 0.0972], ["O", "1a", 0.8181, 0.2238, 0.9003], ["O", "1a", 0.8244, 0.7026, 0.2559], ["O", "1a", 0.8255, 0.7221, 0.596], ["O", "1a", 0.8257, 0.203, 0.2446], ["O", "1a", 0.8441, 0.2063, 0.5804], ["O", "1a", 0.8441, 0.7078, 0.9176]], "relaxed_in": "r²SCAN+U (U = 1.7 eV on Mn and 2.5 eV on Fe)", "starting_structure": "a calculated one from the Materials Project"}, "values": {"mean_charges_e": {"Mn": 1.63, "Fe": 1.56, "Nb": 2.84, "O": -1.21}, "charges_of_unlike_sites_e": {"O1": -1.17, "O2": -1.16, "O3": -1.25, "O4": -1.26, "O5": -1.21, "O6": -1.23, "O7": -1.21, "O8": -1.25, "O9": -1.25, "O10": -1.23, "O11": -1.15, "O12": -1.18, "O13": -1.17, "O14": -1.16, "O15": -1.25, "O16": -1.25, "O17": -1.21, "O18": -1.23, "O19": -1.22, "O20": -1.25, "O21": -1.23, "O22": -1.26, "O23": -1.15, "O24": -1.16}, "mean_basin_volumes_Å3": {"Mn": 9.6, "Fe": 9.4, "Nb": 9.3, "O": 12.8}}, "ground_state": {"method": "r²SCAN+U", "program": "our DFT code", "energy_above_hull_meV_per_atom": 0, "magnetic_order": "ferrimagnetic", "kind_of_order_is_decided_in_this_method": false}, "notes_on_the_results": {"notes": ["The remaining notes are on the crystal's structure and ground state.", "The crystal's relaxation began in space group P2 with 36 atoms in the primitive cell, and didn't keep that symmetry.", "The magnetic order is undecided, since the lowest states are too close to rank with confidence.", "The gap depends on the order: in r²SCAN+U and on the same k-points, another state, with opposed spins and no net moment, has a gap that is 0.09 eV wider."]}, "run_times": {"this_property": ["Our DFT code, r²SCAN+U single point with Bader charges (36 atoms, 96 k-points, spin-polarised): 3.1 min on 16 vCPUs (AMD EPYC)."]}}